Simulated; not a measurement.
{"formula": "RhGeO4", "space_group": "Cmmm", "property": "magnetic ground state among collinear orders", "method": {"name": "r²SCAN", "program": "dft", "known_error": "On oxides and halides that come out as metals without a U in our tests, it told rightly whether a magnet has a net moment or is an antiferromagnet in 25 of 44, and gave moments to 32 of 38 that have no magnetic order. Its competing phases and elements may have used any of our builds. Put on one zero, their energies agreed within 0.13 meV per atom in nine of ten, but about one magnetic run in fifty ended in another state."}, "notes": ["The moments are spins alone, and a site's is that within a sphere whose radius is about 0.4 of its atom's shortest bond. That holds only a third to three quarters of a 4d or 5d ion's spin.", "A label such as O1 counts that element's sites, in the structure's order.", "Without a U, r²SCAN can turn an insulating oxide or halide with moments into a metal.", "r²SCAN can give a metal moments that are too large, or that the real one lacks, and can choose the wrong order."], "caution": "Some of these results are doubtful; see the notes after them.", "values": {"magnetic_order": "antiferromagnetic", "kind_of_order_is_decided_in_this_method": true, "net_moment_μB_per_formula_unit": 0.0, "site_moments_μB": {"Rh": [0.41, -0.41], "O1": [0.14, -0.14]}, "list_of_orders": [{"order": "the ground state's order (spins opposed in none of the Rh–Rh pairs at 2.98 Å and half at 4.48 Å)", "energy_meV_per_magnetic_atom": -5.6}, {"order": "parallel spins", "energy_meV_per_magnetic_atom": 0}, {"order": "spins opposed in none of the Rh–Rh pairs at 2.98 Å and all at 4.48 Å", "energy_meV_per_magnetic_atom": 0.7}, {"order": "spins opposed in half of the Rh–Rh pairs at 2.98 Å and half at 4.48 Å (0.3 μB on Rh)", "energy_meV_per_magnetic_atom": 26}]}, "structure": {"cell": {"a": 6.317, "b": 6.34, "c": 2.979}, "sites": [["Rh", "2a", 0, 0, 0], ["Ge", "2c", 0.5, 0, 0.5], ["O", "4h", 0.2008, 0, 0.5], ["O", "4i", 0, 0.3132, 0]], "relaxed_in": "r²SCAN", "starting_structure": "a calculated one from the Open Quantum Materials Database"}, "ground_state": {"method": "r²SCAN", "program": "dft", "energy_above_hull_meV_per_atom": 69}, "notes_on_the_results": {"notes": ["By their coarse meshes of k-points, the list's energies can be several meV off.", "Another structure of this formula, one from Alexandria in space group I4_1md, lies 47 meV per atom below the crystal.", "Spins are parallel out to 2.98 Å, and opposed in half of the Rh–Rh pairs at 4.48 Å and in half at 5.38 Å. The spins form alternating (110) layers, 4.5 Å apart.", "This is the lowest state found from eight collinear starts. The list's distances and energies, per Rh, are from rougher runs with fewer k-points, on the structure relaxed from parallel spins. With the two compared states relaxed and with the full k-points, this state lies 5.1 meV per Rh below parallel spins. The list leaves out the state without moments, which lies at +38.", "The ground state leaves out spin–orbit coupling, which is strong on Rh, and can change or remove the moments, and with them the order and any gap."]}}